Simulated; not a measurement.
{"formula": "Ti4GaSi", "space_group": "P4/mcc", "property": "orbital make-up of the electronic states", "method": {"name": "r²SCAN, with Löwdin's projections of the states", "program": "our DFT code", "known_error": "In our tests on 61 crystals, our DFT code and VASP agreed within 0.05 eV on a centre and 1 point on a share nine times in ten, but another choice of orbitals often changes a share by 10 to 60% of itself, and typically moves a centre by 0.1 eV, or by 0.3 for an early metal's d and 0.7 for a metal's p."}, "notes": ["Our DFT code projects the states on free atoms' orbitals, made orthogonal by Löwdin's method, and our own script averages over energy, so counts and shares are approximate.", "A shell's centre is the mean energy of the middle 80% of its filled states, over all its element's atoms, and its marks are the means around their 10% and 90% points. Its count includes its share of the bonds, so a formally empty shell has one too.", "Energies are from the Fermi level, and states are counted down to −17 eV. A shell may have gaps between its marks, so its centre is a mean and needn't be a level. Weight in a distant band can pull a mark far out, and the centre too.", "Densities of states are of both spins, and are converged to about 5%, except beside narrow peaks and in dips. Those at the Fermi level are averaged over about 0.1 eV, so beside a steep edge they take in its tail.", "The rest of the states lies in shells that aren't named, such as most elements' outer s, or in no orbital, as between the atoms. Most metals' empty p shells aren't projected on, so their neighbours' counts and shares take in part of that weight."], "values": {"filled_shells": {"Ti 3d": {"electrons_per_atom": 2.9, "centre_eV": -1.03, "lower_mark_eV": -3.4, "upper_mark_eV": -0.2}, "Ga 4s": {"electrons_per_atom": 1.1, "centre_eV": -6.7, "lower_mark_eV": -8.7, "upper_mark_eV": -2.4}, "Ga 4p": {"electrons_per_atom": 2.7, "centre_eV": -2.5, "lower_mark_eV": -6.3, "upper_mark_eV": -0.5}, "Si 3p": {"electrons_per_atom": 3.2, "centre_eV": -3.25, "lower_mark_eV": -6.9, "upper_mark_eV": -1.2}}, "states_at_the_fermi_level_per_eV_per_atom": 0.72, "mean_states_per_eV_per_atom_in_ranges_from_the_fermi_level": {"−1.5 to 0 eV": 1.25, "−0.3 to 0 eV": 1.04, "0 to 0.3 eV": 0.51, "0 to 1.5 eV": 0.76}, "shares_at_the_fermi_level_percent": {"Ti 3d": 83, "Ga 4p": 6, "Si 3p": 2, "the rest": 9}, "states_at_the_fermi_level_per_eV_per_atom_of_its_element": {"Ti 3d": 0.9, "Ga 4s": 0.012, "Ga 4p": 0.26, "Si 3p": 0.11}}, "structure": {"cell": {"a": 6.207, "c": 4.962}, "sites": [["Ti", "8m", 0.1557, 0.3527, 0], ["Ga", "2a", 0, 0, 0.25], ["Si", "2c", 0.5, 0.5, 0.25]], "relaxed_in": "r²SCAN", "starting_structure": "a calculated one from the Alexandria database"}, "ground_state": {"method": "r²SCAN", "program": "our DFT code", "energy_above_hull_meV_per_atom": 49, "magnetic_order": "none"}, "notes_on_the_results": {"notes": ["Within 1.5 eV of the Fermi level the density of states, per eV and atom and averaged over about 0.1 eV, is highest (1.76) at −0.60 eV. It stays above half of that from −1.13 to −0.08 eV. Within 1.5 eV of the Fermi level it is lowest (0.44) at +0.25 eV."]}, "run_times": {"this_property": ["Our DFT code, r²SCAN single point with density of states (12 atoms, 252 k-points, 1,573-point k-mesh for the density of states): 17 s on 16 vCPUs (AMD EPYC)."]}}